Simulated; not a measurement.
{"formula": "C24H18Cl4N2O8", "space_group": "P-1", "property": "spin–orbit splittings at the band edges", "method": {"name": "r²SCAN with spin–orbit coupling", "program": "dft", "known_error": "In our tests on 11 semiconductors with no atom heavier than tellurium, r²SCAN's split-off energies were typically 5% under the measured ones (in Carrier and Wei, arXiv:cond-mat/0403409), while its gaps are usually too narrow, and its spin splittings have had only one test against measurement (Sakano et al., arXiv:1205.3005)."}, "notes": ["The bands, and so the gap, were made self-consistent with spin–orbit coupling, with no atom moved.", "The crystal has an inversion, which with time reversal keeps every level twofold, so no band's spins are split.", "Coordinates of k are in the reciprocal axes of the conventional cell."], "caution": "The crystal's structure or ground state is in some doubt; see the notes after the results.", "structure": {"cell": {"a": 4.975, "b": 9.325, "c": 13.137, "alpha": 96.86, "beta": 100.05, "gamma": 104.4}, "sites": [["C", "2i", 0.0172, 0.388, 0.3719], ["C", "2i", 0.0487, 0.0942, 0.9212], ["C", "2i", 0.0918, 0.5536, 0.2382], ["C", "2i", 0.1154, 0.8715, 0.994], ["C", "2i", 0.1379, 0.0205, 0.4123], ["C", "2i", 0.141, 0.4314, 0.2808], ["C", "2i", 0.1371, 0.1003, 0.5978], ["C", "2i", 0.1508, 0.9684, 0.9198], ["C", "2i", 0.2598, 0.1156, 0.5132], ["C", "2i", 0.3067, 0.3526, 0.235], ["C", "2i", 0.3682, 0.5234, 0.1142], ["C", "2i", 0.4227, 0.3989, 0.1515], ["H", "2i", 0.0365, 0.3793, 0.733], ["H", "2i", 0.1057, 0.7298, 0.645], ["H", "2i", 0.1225, 0.5438, 0.6093], ["H", "2i", 0.1531, 0.1596, 0.7496], ["H", "2i", 0.1548, 0.6843, 0.1248], ["H", "2i", 0.1852, 0.4023, 0.4412], ["H", "2i", 0.3428, 0.2537, 0.2648], ["H", "2i", 0.4505, 0.5724, 0.0518], ["H", "2i", 0.4498, 0.6624, 0.885], ["O", "2i", 0.0796, 0.1867, 0.8586], ["O", "2i", 0.2063, 0.7592, 0.9964], ["O", "2i", 0.2431, 0.0308, 0.3351], ["O", "2i", 0.2454, 0.1888, 0.6877], ["N", "2i", 0.2034, 0.5949, 0.1574], ["Cl", "2i", 0.3458, 0.9341, 0.8267], ["Cl", "2i", 0.428, 0.7472, 0.4769]], "relaxed_in": "r²SCAN+rVV10", "starting_structure": "a measured one from the Crystallography Open Database"}, "values": {"r²SCAN_gap_without_the_coupling_eV": 0.82, "r²SCAN_gap_with_the_coupling_eV": 0.83, "valence_top_at": "near k = (−0.4, 0.38, 0.44)", "conduction_bottom_at": "near k = (0, 0.5, −0.33)", "valence_spin_splitting_meV": 0, "valence_spin_splitting_coefficient_α_eV_Å": 0, "conduction_spin_splitting_meV": 0, "conduction_spin_splitting_coefficient_α_eV_Å": 0}, "ground_state": {"method": "r²SCAN+rVV10", "program": "dft", "energy_above_hull_meV_per_atom": 290, "magnetic_order": "none"}, "notes_on_the_results": {"notes": ["Without the coupling, neither edge is a threefold level that lies clear of the other bands, so no split-off energy is given.", "The remaining notes are on the crystal's structure and ground state.", "In our tests on crystals of molecules, so narrow a gap in r²SCAN+rVV10 was typically 25 to 40% narrower than HSE06's, which may itself be too narrow."]}, "run_times": {"this_property": ["r²SCAN single point, 2 runs (56 atoms): 14 s (20 k-points) and 37 s (80 k-points) on 16 vCPUs (Intel Xeon).", "r²SCAN single point with band energies, 2 runs (56 atoms, 48 k-points): 31 s (bands at 37 k-points) and 44 s (bands at 143 k-points) on 16 vCPUs (Intel Xeon).", "r²SCAN+SOC single point with band energies (56 atoms, 30 k-points, with a search for the band edges over many further k-points): 2.5 min on 16 vCPUs (Intel Xeon).", "Together these used 73 vCPU-minutes."]}}